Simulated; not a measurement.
{"material": "Mg₀.₁₈₇₅Zn₀.₈₁₂₅O/Mg₀.₀₆₂₅Zn₀.₉₃₇₅O on GaN(0001)", "family": "junctions of wurtzite nitrides and oxides", "design": {"substrate": "GaN", "face": "0001", "first": "Mg0.1875Zn0.8125O", "second": "Mg0.0625Zn0.9375O"}, "junction": "Mg₀.₁₈₇₅Zn₀.₈₁₂₅O/Mg₀.₀₆₂₅Zn₀.₉₃₇₅O on GaN(0001)", "substrate": "GaN", "face": "0001", "method": "VASP. Each layer is strained to the substrate's lattice and relaxed in r²SCAN+rVV10. Its band edges are HSE06's, plus the shift that spin–orbit coupling gives the valence edge in r²SCAN. A superlattice of the two, relaxed in r²SCAN, lines them up. An alloy's conduction edge is the centre of its lowest unfolded valley.", "check_against_measurements": {"summary": "Against ten measured wurtzite junctions, all with GaN or ZnO as one side, changes in the barrier for holes were worse than predicting none. That comes from ScAlN on GaN, which missed a second-hand value (Jin et al., 2020, as quoted by Lonergan et al., 2026) by 0.79 eV. Our DFT code gives the same barrier within 0.01, and the cause is unchecked. Scandium was left out of these rules after that was seen. The other nine missed by 0.07 on average, where their measured barriers average only 0.11 and none is over 0.25, so they miss the bar too. Of four barriers for electrons, two came out at about half the measured value, and one at over twice it. Larger barriers are unchecked, and the gaps weren't scored.", "properties": {"barrier for electrons": {"bar": "missed, with only four measured junctions against the six needed, which were 0.18 eV off on barriers that average 0.33", "least_change_taken_as_resolved": "0.35 eV"}, "barrier for holes": {"bar": "missed, with an error in a change of 0.25 eV, or 0.09 without one junction with scandium, where predicting no change has 0.17 and the bar is half of that", "least_change_taken_as_resolved": "0.35 eV"}}, "failed": {"barrier for holes, counting one junction with scandium, which was then left out of the family": "an error in a change of 0.25 eV, against a bar of 0.09 and 0.17 for predicting no change"}}, "limits": "The atoms are at rest and the interfaces abrupt. Each layer is taken as coherent and uniform, whether or not it could be grown so. This method's gaps are mostly too small, by up to about 0.3 eV in cubic III–V compounds, 0.5 in cubic II–VI ones and 0.9 in ZnO, so it can close a narrow gap that is really open. On this polar face the layers' polarisation gives them fields. The barriers are the steps at the interfaces, without those. An alloy's small cell can split its top valence bands without any strain, which lifts its valence edge. The small cell also mixes the valleys, so the conduction edge can lie 0.3 eV above the cell's lowest level, and is then uncertain by about 0.1. The line-up is the mean over two cuts of the alloy's cell, of which the first is shown.", "definition": "A barrier is the step in energy that a carrier meets in passing from the first layer into the second, as the mean of the superlattice's two interfaces. For electrons it is the second layer's conduction edge less the first's, and for holes the first layer's valence edge less the second's.", "barriers_eV": {"HSE06": {"electrons": -0.164, "holes": -0.087}, "HSE06 with spin–orbit coupling": {"electrons": -0.164, "holes": -0.088}}, "alignment_as_calculated": "of type I, with both carriers in the second layer, though its smaller barrier is near enough to zero for the method's error to change the type", "fields_along_0001_in_the_superlattices_layers_MV_per_cm": [0.2, -0.4], "first_layer": {"material": "Mg0.1875Zn0.8125O", "cell": "one special quasirandom structure of 32 atoms", "unstrained_a_by_Vegards_law_A": 3.229, "mean_strain_in_plane_percent": -1.46, "strain_along_growth_axis_percent": 1.24, "mean_tensile_stress_in_plane_GPa": -3.7, "mean_bond_lengths_A": {"Mg–O": 1.946, "Zn–O": 1.962}, "band_gap_eV": {"HSE06": 2.863, "HSE06 with spin–orbit coupling": 2.844}, "HSE06_valleys_above_conduction_edge_eV": {"Γ": [0.0], "U": [4.59, 4.57, 4.59], "M": [5.27, 5.27, 5.27], "K": [6.16]}, "r2SCAN_splitting_of_top_two_valence_bands_by_strain_and_the_cells_low_symmetry_eV": 0.03, "structure_before_relaxing": {"cell_A": [[6.364, 0.0, 0.0], [-3.182, 5.511, 0.0], [0.0, 0.0, 10.514]], "symbols": ["Mg", "O", "Zn", "O", "Zn", "O", "Zn", "O", "Zn", "O", "Zn", "O", "Zn", "O", "Zn", "O", "Mg", "O", "Zn", "O", "Zn", "O", "Zn", "O", "Zn", "O", "Mg", "O", "Zn", "O", "Zn", "O"], "positions_A": [[0.0, 1.837, 1.314], [0.0, 1.837, 3.286], [1.591, 0.919, 3.943], [1.591, 0.919, 0.657], [0.0, 1.837, 6.571], [0.0, 1.837, 8.543], [1.591, 0.919, 9.2], [1.591, 0.919, 5.914], [-1.591, 4.593, 1.314], [-1.591, 4.593, 3.286], [0.0, 3.674, 3.943], [0.0, 3.674, 0.657], [-1.591, 4.593, 6.571], [-1.591, 4.593, 8.543], [0.0, 3.674, 9.2], [0.0, 3.674, 5.914], [3.182, 1.837, 1.314], [3.182, 1.837, 3.286], [4.773, 0.919, 3.943], [4.773, 0.919, 0.657], [3.182, 1.837, 6.571], [3.182, 1.837, 8.543], [4.773, 0.919, 9.2], [4.773, 0.919, 5.914], [1.591, 4.593, 1.314], [1.591, 4.593, 3.286], [3.182, 3.674, 3.943], [3.182, 3.674, 0.657], [1.591, 4.593, 6.571], [1.591, 4.593, 8.543], [3.182, 3.674, 9.2], [3.182, 3.674, 5.914]]}, "structure_after_relaxing": {"cell_A": [[6.364, 0.0, 0.0], [-3.182, 5.511, 0.0], [0.0, 0.0, 10.551]], "symbols": ["Mg", "O", "Zn", "O", "Zn", "O", "Zn", "O", "Zn", "O", "Zn", "O", "Zn", "O", "Zn", "O", "Mg", "O", "Zn", "O", "Zn", "O", "Zn", "O", "Zn", "O", "Mg", "O", "Zn", "O", "Zn", "O"], "positions_A": [[0.0, 1.826, 1.315], [0.0, 1.836, 3.271], [1.6, 0.923, 3.959], [1.59, 0.927, 0.662], [-0.0, 1.838, 6.603], [-0.0, 1.837, 8.57], [1.59, 0.914, 9.25], [1.593, 0.92, 5.927], [-1.588, 4.599, 1.319], [-1.602, 4.59, 3.29], [0.0, 3.677, 3.952], [0.0, 3.659, 0.659], [-1.594, 4.591, 6.604], [-1.592, 4.592, 8.567], [-0.0, 3.678, 9.247], [-0.0, 3.675, 5.922], [3.182, 1.822, 1.315], [3.182, 1.854, 3.271], [4.764, 0.923, 3.959], [4.774, 0.928, 0.662], [3.182, 1.843, 6.613], [3.182, 1.838, 8.576], [4.774, 0.914, 9.25], [4.771, 0.92, 5.927], [1.588, 4.599, 1.319], [1.602, 4.59, 3.29], [3.182, 3.674, 3.962], [3.182, 3.658, 0.665], [1.594, 4.591, 6.604], [1.592, 4.592, 8.567], [3.182, 3.679, 9.253], [3.182, 3.674, 5.915]]}}, "second_layer": {"material": "Mg0.0625Zn0.9375O", "cell": "one special quasirandom structure of 32 atoms", "unstrained_a_by_Vegards_law_A": 3.229, "mean_strain_in_plane_percent": -1.46, "strain_along_growth_axis_percent": 1.38, "mean_tensile_stress_in_plane_GPa": -3.4, "mean_bond_lengths_A": {"Mg–O": 1.946, "Zn–O": 1.961}, "band_gap_eV": {"HSE06": 2.612, "HSE06 with spin–orbit coupling": 2.592}, "HSE06_valleys_above_conduction_edge_eV": {"Γ": [0.0], "U": [4.72, 4.72, 4.72], "M": [5.37, 5.37, 5.37], "K": [6.44]}, "r2SCAN_splitting_of_top_two_valence_bands_by_strain_and_the_cells_low_symmetry_eV": 0.03, "structure_before_relaxing": {"cell_A": [[6.364, 0.0, 0.0], [-3.182, 5.511, 0.0], [0.0, 0.0, 10.518]], "symbols": ["Mg", "O", "Zn", "O", "Zn", "O", "Zn", "O", "Zn", "O", "Zn", "O", "Zn", "O", "Zn", "O", "Zn", "O", "Zn", "O", "Zn", "O", "Zn", "O", "Zn", "O", "Zn", "O", "Zn", "O", "Zn", "O"], "positions_A": [[0.0, 1.837, 1.315], [0.0, 1.837, 3.287], [1.591, 0.919, 3.944], [1.591, 0.919, 0.657], [0.0, 1.837, 6.574], [0.0, 1.837, 8.546], [1.591, 0.919, 9.203], [1.591, 0.919, 5.916], [-1.591, 4.593, 1.315], [-1.591, 4.593, 3.287], [0.0, 3.674, 3.944], [0.0, 3.674, 0.657], [-1.591, 4.593, 6.574], [-1.591, 4.593, 8.546], [0.0, 3.674, 9.203], [0.0, 3.674, 5.916], [3.182, 1.837, 1.315], [3.182, 1.837, 3.287], [4.773, 0.919, 3.944], [4.773, 0.919, 0.657], [3.182, 1.837, 6.574], [3.182, 1.837, 8.546], [4.773, 0.919, 9.203], [4.773, 0.919, 5.916], [1.591, 4.593, 1.315], [1.591, 4.593, 3.287], [3.182, 3.674, 3.944], [3.182, 3.674, 0.657], [1.591, 4.593, 6.574], [1.591, 4.593, 8.546], [3.182, 3.674, 9.203], [3.182, 3.674, 5.916]]}, "structure_after_relaxing": {"cell_A": [[6.364, 0.0, 0.0], [-3.182, 5.511, 0.0], [0.0, 0.0, 10.57]], "symbols": ["Mg", "O", "Zn", "O", "Zn", "O", "Zn", "O", "Zn", "O", "Zn", "O", "Zn", "O", "Zn", "O", "Zn", "O", "Zn", "O", "Zn", "O", "Zn", "O", "Zn", "O", "Zn", "O", "Zn", "O", "Zn", "O"], "positions_A": [[-0.0, 1.837, 1.328], [-0.0, 1.837, 3.28], [1.587, 0.921, 3.977], [1.58, 0.925, 0.656], [0.0, 1.837, 6.625], [0.0, 1.837, 8.588], [1.595, 0.916, 9.264], [1.59, 0.919, 5.939], [-1.584, 4.597, 1.323], [-1.589, 4.594, 3.29], [0.0, 3.669, 3.977], [-0.0, 3.662, 0.656], [-1.592, 4.592, 6.615], [-1.591, 4.593, 8.579], [-0.0, 3.679, 9.264], [-0.0, 3.673, 5.939], [3.182, 1.829, 1.323], [3.182, 1.835, 3.29], [4.777, 0.921, 3.977], [4.784, 0.925, 0.656], [3.182, 1.838, 6.615], [3.182, 1.837, 8.579], [4.769, 0.916, 9.264], [4.774, 0.919, 5.939], [1.584, 4.597, 1.323], [1.589, 4.594, 3.29], [3.182, 3.674, 3.965], [3.182, 3.674, 0.652], [1.592, 4.592, 6.615], [1.591, 4.593, 8.579], [3.182, 3.674, 9.26], [3.182, 3.674, 5.931]]}}, "superlattice_before_relaxing": {"cell_A": [[6.364, 0.0, 0.0], [-3.182, 5.511, 0.0], [0.0, 0.0, 31.682]], "symbols": ["Mg", "O", "Zn", "O", "Zn", "O", "Zn", "O", "Zn", "O", "Zn", "O", "Zn", "O", "Zn", "O", "Mg", "O", "Zn", "O", "Zn", "O", "Zn", "O", "Zn", "O", "Mg", "O", "Zn", "O", "Zn", "O", "Mg", "O", "Zn", "O", "Zn", "O", "Zn", "O", "Mg", "O", "Zn", "O", "Zn", "O", "Mg", "O", "Mg", "O", "Zn", "O", "Zn", "O", "Zn", "O", "Zn", "O", "Zn", "O", "Zn", "O", "Zn", "O", "Zn", "O", "Zn", "O", "Zn", "O", "Zn", "O", "Zn", "O", "Zn", "O", "Zn", "O", "Zn", "O", "Mg", "O", "Zn", "O", "Zn", "O", "Zn", "O", "Zn", "O", "Zn", "O", "Zn", "O", "Zn", "O"], "positions_A": [[0.0, 1.826, 1.315], [0.0, 1.836, 3.271], [1.6, 0.923, 3.959], [1.59, 0.927, 0.662], [-0.0, 1.838, 6.603], [-0.0, 1.837, 8.57], [1.59, 0.914, 9.25], [1.593, 0.92, 5.927], [-1.588, 4.599, 1.319], [-1.602, 4.59, 3.29], [0.0, 3.677, 3.952], [0.0, 3.659, 0.659], [-1.594, 4.591, 6.604], [-1.592, 4.592, 8.567], [-0.0, 3.678, 9.247], [-0.0, 3.675, 5.922], [3.182, 1.822, 1.315], [3.182, 1.854, 3.271], [4.764, 0.923, 3.959], [4.774, 0.928, 0.662], [3.182, 1.843, 6.613], [3.182, 1.838, 8.576], [4.774, 0.914, 9.25], [4.771, 0.92, 5.927], [1.588, 4.599, 1.319], [1.602, 4.59, 3.29], [3.182, 3.674, 3.962], [3.182, 3.658, 0.665], [1.594, 4.591, 6.604], [1.592, 4.592, 8.567], [3.182, 3.679, 9.253], [3.182, 3.674, 5.915], [0.0, 1.826, 11.866], [0.0, 1.836, 13.822], [1.6, 0.923, 14.511], [1.59, 0.927, 11.213], [-1.588, 4.599, 11.87], [-1.602, 4.59, 13.842], [0.0, 3.677, 14.503], [0.0, 3.659, 11.21], [3.182, 1.822, 11.866], [3.182, 1.854, 13.822], [4.764, 0.923, 14.511], [4.774, 0.928, 11.213], [1.588, 4.599, 11.87], [1.602, 4.59, 13.842], [3.182, 3.674, 14.513], [3.182, 3.658, 11.217], [-0.0, 1.837, 17.155], [-0.0, 1.837, 19.107], [1.587, 0.921, 19.804], [1.58, 0.925, 16.483], [0.0, 1.837, 22.452], [0.0, 1.837, 24.414], [1.595, 0.916, 25.091], [1.59, 0.919, 21.765], [-1.584, 4.597, 17.149], [-1.589, 4.594, 19.117], [-0.0, 3.669, 19.804], [-0.0, 3.662, 16.483], [-1.592, 4.592, 22.442], [-1.591, 4.593, 24.405], [-0.0, 3.679, 25.091], [-0.0, 3.673, 21.765], [3.182, 1.829, 17.149], [3.182, 1.835, 19.117], [4.777, 0.921, 19.804], [4.784, 0.925, 16.483], [3.182, 1.838, 22.442], [3.182, 1.837, 24.405], [4.769, 0.916, 25.091], [4.774, 0.919, 21.765], [1.584, 4.597, 17.149], [1.589, 4.594, 19.117], [3.182, 3.674, 19.792], [3.182, 3.674, 16.479], [1.592, 4.592, 22.442], [1.591, 4.593, 24.405], [3.182, 3.674, 25.087], [3.182, 3.674, 21.757], [-0.0, 1.837, 27.725], [-0.0, 1.837, 29.677], [1.587, 0.921, 30.374], [1.58, 0.925, 27.053], [-1.584, 4.597, 27.72], [-1.589, 4.594, 29.687], [-0.0, 3.669, 30.374], [-0.0, 3.662, 27.053], [3.182, 1.829, 27.72], [3.182, 1.835, 29.687], [4.777, 0.921, 30.374], [4.784, 0.925, 27.053], [1.584, 4.597, 27.72], [1.589, 4.594, 29.687], [3.182, 3.674, 30.362], [3.182, 3.674, 27.049]]}, "superlattice_after_relaxing": {"cell_A": [[6.364, 0.0, 0.0], [-3.182, 5.511, 0.0], [0.0, 0.0, 31.682]], "symbols": ["Mg", "O", "Zn", "O", "Zn", "O", "Zn", "O", "Zn", "O", "Zn", "O", "Zn", "O", "Zn", "O", "Mg", "O", "Zn", "O", "Zn", "O", "Zn", "O", "Zn", "O", "Mg", "O", "Zn", "O", "Zn", "O", "Mg", "O", "Zn", "O", "Zn", "O", "Zn", "O", "Mg", "O", "Zn", "O", "Zn", "O", "Mg", "O", "Mg", "O", "Zn", "O", "Zn", "O", "Zn", "O", "Zn", "O", "Zn", "O", "Zn", "O", "Zn", "O", "Zn", "O", "Zn", "O", "Zn", "O", "Zn", "O", "Zn", "O", "Zn", "O", "Zn", "O", "Zn", "O", "Mg", "O", "Zn", "O", "Zn", "O", "Zn", "O", "Zn", "O", "Zn", "O", "Zn", "O", "Zn", "O"], "positions_A": [[0.0, 1.825, 1.31], [0.0, 1.837, 3.265], [1.6, 0.923, 3.955], [1.589, 0.929, 0.659], [0.0, 1.838, 6.606], [0.0, 1.837, 8.574], [1.591, 0.916, 9.257], [1.593, 0.921, 5.924], [-1.589, 4.598, 1.315], [-1.603, 4.589, 3.288], [-0.0, 3.677, 3.953], [-0.0, 3.656, 0.657], [-1.595, 4.592, 6.606], [-1.592, 4.593, 8.572], [0.0, 3.678, 9.252], [-0.0, 3.676, 5.924], [3.182, 1.819, 1.308], [3.182, 1.856, 3.264], [4.764, 0.923, 3.955], [4.775, 0.929, 0.659], [3.182, 1.844, 6.611], [3.182, 1.839, 8.577], [4.774, 0.916, 9.257], [4.771, 0.921, 5.924], [1.589, 4.598, 1.315], [1.603, 4.589, 3.288], [3.182, 3.673, 3.955], [3.182, 3.653, 0.661], [1.595, 4.592, 6.606], [1.592, 4.593, 8.572], [3.182, 3.678, 9.26], [3.182, 3.675, 5.909], [0.0, 1.824, 11.87], [0.0, 1.835, 13.824], [1.602, 0.92, 14.513], [1.59, 0.928, 11.22], [-1.588, 4.598, 11.874], [-1.603, 4.588, 13.843], [-0.0, 3.679, 14.507], [-0.0, 3.655, 11.216], [3.182, 1.818, 11.869], [3.182, 1.854, 13.821], [4.762, 0.92, 14.513], [4.774, 0.928, 11.22], [1.588, 4.598, 11.874], [1.603, 4.588, 13.843], [3.182, 3.672, 14.506], [3.182, 3.653, 11.224], [0.0, 1.839, 17.14], [-0.0, 1.839, 19.093], [1.586, 0.923, 19.794], [1.58, 0.928, 16.477], [-0.0, 1.837, 22.449], [-0.0, 1.837, 24.416], [1.594, 0.917, 25.096], [1.59, 0.92, 21.761], [-1.588, 4.596, 17.141], [-1.59, 4.595, 19.111], [0.0, 3.67, 19.794], [-0.0, 3.662, 16.475], [-1.591, 4.593, 22.443], [-1.59, 4.593, 24.41], [-0.0, 3.678, 25.096], [-0.0, 3.673, 21.761], [3.182, 1.837, 17.144], [3.182, 1.838, 19.113], [4.778, 0.923, 19.794], [4.784, 0.928, 16.477], [3.182, 1.837, 22.443], [3.182, 1.836, 24.41], [4.77, 0.917, 25.096], [4.774, 0.92, 21.761], [1.588, 4.596, 17.141], [1.59, 4.595, 19.111], [3.182, 3.676, 19.791], [3.182, 3.676, 16.457], [1.591, 4.593, 22.443], [1.59, 4.593, 24.41], [3.182, 3.674, 25.089], [3.182, 3.675, 21.76], [0.0, 1.838, 27.726], [0.0, 1.837, 29.68], [1.586, 0.917, 30.378], [1.579, 0.927, 27.061], [-1.585, 4.597, 27.724], [-1.591, 4.593, 29.693], [0.0, 3.672, 30.376], [-0.0, 3.66, 27.061], [3.182, 1.83, 27.727], [3.182, 1.836, 29.698], [4.778, 0.917, 30.378], [4.785, 0.926, 27.061], [1.585, 4.597, 27.724], [1.591, 4.593, 29.693], [3.182, 3.677, 30.375], [3.182, 3.674, 27.055]]}, "run_times": ["r²SCAN+rVV10 relaxation of a strained layer in VASP, 2 runs (32 atoms): 1,120 to 1,561 s each on 16 vCPUs (AMD EPYC).", "r²SCAN and HSE06 levels of a strained layer in VASP, 2 runs (32 atoms): 2,459 to 3,457 s each on 16 vCPUs (AMD EPYC, Intel Xeon).", "r²SCAN levels of a strained layer, without and with spin–orbit coupling, in VASP, 2 runs (32 atoms): 903 to 1,025 s each on 16 vCPUs (AMD EPYC, Intel Xeon).", "r²SCAN relaxation of the superlattice in VASP, 2 runs (96 atoms): 737 to 1,463 s each on 60 vCPUs (AMD EPYC)."]}